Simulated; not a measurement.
{"formula": "Rb", "space_group": "Im-3m", "property": "surface energy and work function", "of": {"face": "(1 0 0)", "termination": "half a plane of Rb, with Rb at 2.87 Å beneath it as cut"}, "method": {"name": "r²SCAN on a slab", "program": "dft"}, "notes": ["The cut leaves half of one plane on each side, and a face that ends in a whole plane can have very different values. The measurements needn't be of this ending.", "The cut breaks 12.1 Rb–Rb (4.97 Å) bonds per nm², for the two new faces together.", "The slab is bare and stoichiometric. A learned potential (PET-OMat) chose its cut and starting positions, from which r²SCAN relaxed it."], "caution": "Some of these results are doubtful; see the notes after them.", "structure": {"cell": {"a": 5.744}, "sites": [["Rb", "2a", 0, 0, 0]], "relaxed_in": "r²SCAN", "starting_structure": "a measured one from the Crystallography Open Database", "slab": {"atoms": 10, "thickness_A": 14.4, "surface_cell": {"a": 5.74, "b": 11.49, "gamma": 90.0}}}, "values": {"surface_energy_J_per_m2": null, "work_function_eV": null}, "measured": ["The measured work function is 2.16 eV, at 300 K, by Fowler's photoelectric method, on a polycrystal (Alchagirov et al., 2006).", "A measured value depends on the face, and on how clean and flat the surface was."], "ground_state": {"method": "r²SCAN", "program": "dft", "energy_above_hull_meV_per_atom": 0, "magnetic_order": "none"}, "notes_on_the_results": {"notes": ["More than 3.5 Å below the face, neighbouring atoms move 0.6 Å against each other as the slab relaxes, so it may no longer be a piece of this crystal. So its figures are unreliable, and none is given as a value.", "The remaining notes are on the crystal's structure and ground state.", "Its volume ends 7% larger than in the measured structure from which it began, which is beyond the usual error."], "on_the_method": {"known_error": "None applies, since it gives no value."}}, "run_times": {"this_property": ["The learned potential PET-OMat, first guess at the structure, which DFT may not use (1 atom): 12 s on 4 vCPUs (AMD EPYC).", "The learned potential PET-OMat, screening and relaxations of candidate slabs, 3 runs (at most 112 atoms): from 14 s (1 face) to 27 s (7 faces) on 16 vCPUs (AMD EPYC), summing to 58 s.", "r²SCAN relaxation in a fixed cell, 2 runs (cell with vacuum, 2 steps): 11 s (5 atoms, 49 k-points) and 13 s (4 atoms, 64 k-points) on 4 vCPUs (AMD EPYC).", "r²SCAN relaxation in a fixed cell, 3 runs (cell with vacuum): from 8 s (7 atoms, 40 k-points, 2 steps) to 27 s (10 atoms, 28 k-points, 7 steps) on 16 vCPUs (AMD EPYC), summing to 57 s.", "r²SCAN single point, 7 runs: from 14 s (1 atom, 1,936 k-points) to 34 s (2 atoms, 1,232 k-points) on 4 vCPUs (AMD EPYC), summing to 2.4 min.", "r²SCAN single point, 3 runs (cell with vacuum): from 10 s (7 atoms, 77 k-points) to 34 s (14 atoms, 44 k-points) on 16 vCPUs (AMD EPYC), summing to 59 s.", "Together these used 58 vCPU-minutes.", "These runs were for 5 cuts of its faces together."]}}